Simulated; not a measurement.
{"material": "amorphous Be₀.₅Si₀.₅O₁.₂₉N₀.₁₄ on Si", "family": "amorphous insulators on silicon, germanium and other cubic channels", "design": {"channel": "Si", "host": "Be", "guest": "Si", "share": 0.5, "nitrogen": 0.1}, "what": "one periodic stack of amorphous Be₀.₅Si₀.₅O₁.₂₉N₀.₁₄ and Si(001), with two interfaces", "formula": "Be30N10O91Si118", "method": "A stack is periodic, with two abrupt interfaces on Si(001), and has no native oxide, interlayer, hydrogen or fixed charge. The insulator has just enough extra anions to take the electrons of the faces' cut bonds. The insulator was melted and quenched between the faces by the learned potential PET-MAD, with every mass set to 25 u, under restraints that keep the channel whole, its back bonds free of anions, the anions apart and the film unpolarised. Then r²SCAN relaxed it for up to about eight steps at one k-point, with the channel's inner planes held, and lined up the two sides by the potentials at their atoms. The insulator's edges are medians over 6 cells of the glass alone, which PET-MAD quenched and r²SCAN relaxed. They are from PBE0 with 1/ε∞ of exact exchange, in one snapshot of PET-MAD's zero-point and 300 K vibrations. The channel's edges are HSE06's at r²SCAN's lattice, with the valence edge raised as spin–orbit coupling raises r²SCAN's. The code is our DFT code, but for the channel's lattice and spin–orbit shift and the glass's ε∞, which are VASP's.", "check_against_measurements": {"summary": "This method failed its check, against internal photoemission from one group on 12 channels and photoemission from seven groups on silicon. Between channels, a change in the insulator's conduction edge over the channel's valence edge was 0.68 eV off (root mean square), where 0.5 was allowed and predicting no change gives 0.70. A change of insulator was 0.69 eV off for electrons, against 0.64, and 0.87 for holes, against 0.92. Without silica, both were about twice as far off as predicting no change. Against internal photoemission, the conduction edges of insulators other than silica lay 0.5 eV too low on silicon, on average, and 0.5 eV too high on germanium. Barriers for holes were 0.7 eV too high on average, and Al₂O₃'s and HfO₂'s on silicon 0.9 to 2.3 eV too high. Nine of the alloy channels weren't compared, SiGe among them. The channel's gap, which the barrier for electrons subtracts, is unchecked, as are the density, the permittivity and the bonds.", "properties": {}}, "caveats": ["The potential feels no long-range field, and it sets where the ions near the interface end up, and so the interface's dipole. Melting eight pairs again in r²SCAN moved their mean barriers by up to 0.7 eV, and the standard errors leave that out.", "A stack has a gap if r²SCAN gives it over 0.3 eV at its one k-point. The others are averaged in, and the mean is unsound if they are the majority.", "By our own rule, a cell is partly crystallised if its cations' strongest Bragg peak is over half a perfect crystal's. Glassy ones have 0.15 to 0.4 of it, and some lie between.", "The hybrid's gaps of these glasses can miss those of real films by about 2 eV either way. Silica's is 9.9 eV against a measured 8.9 (Afanas'ev and Stesmans, 2000)."], "against_photoemission": "This very pair wasn't compared. In the check's Si₀.₆Hf₀.₄O₂ on Si, the insulator's conduction edge over the channel's valence edge is 0.28 eV above one group's measured value, and the barrier for holes is 1.22 eV above one group's measured value. In the check's SiO₂ on Si, the insulator's conduction edge over the channel's valence edge is 0.11 eV below the median of 3 series of measurements (whose values span 0.2 eV), and the barrier for holes is 1.13 eV above the median of 5 series of measurements (whose values span 0.5 eV). Nitrogen moves the valence edge, and this design may miss by another amount.", "this_stack": {"electron_barrier_ev": 1.776, "hole_barrier_ev": 5.389, "r2scan_gap_at_one_k_point_ev": 1.237}, "mean_of_all_stacks": {"electron_barrier_ev": 2.54, "hole_barrier_ev": 4.624, "percent_with_a_gap": 90.0}, "partly_crystallised": false, "strongest_bragg_peak_of_the_cations": 0.184, "mean_atom_of_the_channel_faces": {"bonds_to_insulator_anions": 2.0, "bonds_to_insulator_cations": 0.062, "bonds_along_the_face": 0.0, "share_with_under_four_bonds": 0.0}, "largest_force_left_ev_angstrom": 0.114, "quench_ps": 14.1, "structure_from_learned_potential": {"lattice_angstrom": [[10.88, 0.0, 0.0], [0.0, 10.88, 0.0], [0.0, 0.0, 31.802]], "sites_fractional": [["Si", 0.0244, 0.0191, 0.426], ["Si", 0.2269, 0.2267, 0.4302], ["Si", 0.0173, 0.5068, 0.4254], ["Si", 0.2314, 0.7144, 0.4198], ["Si", 0.5317, 0.0238, 0.4331], ["Si", 0.7462, 0.2242, 0.4303], ["Si", 0.5148, 0.5158, 0.4376], ["Si", 0.7313, 0.7134, 0.4284], ["Si", 0.124, 0.3635, 0.3845], ["Si", 0.3801, 0.1237, 0.3899], ["Si", 0.1272, 0.872, 0.3838], ["Si", 0.3858, 0.6121, 0.3851], ["Si", 0.6255, 0.3723, 0.3919], ["Si", 0.8775, 0.1194, 0.3839], ["Si", 0.6265, 0.8703, 0.3895], ["Si", 0.8735, 0.6161, 0.3837], ["Si", 0.997, 0.2472, 0.3412], ["Si", 0.2552, 0.0009, 0.3436], ["Si", 0.9961, 0.7497, 0.3421], ["Si", 0.2507, 0.494, 0.3428], ["Si", 0.5004, 0.2519, 0.3453], ["Si", 0.7484, 0.9938, 0.3433], ["Si", 0.5007, 0.7503, 0.3436], ["Si", 0.7449, 0.4927, 0.3433], ["Si", 0.125, 0.125, 0.2993], ["Si", 0.375, 0.375, 0.2993], ["Si", 0.125, 0.625, 0.2993], ["Si", 0.375, 0.875, 0.2993], ["Si", 0.625, 0.125, 0.2993], ["Si", 0.875, 0.375, 0.2993], ["Si", 0.625, 0.625, 0.2993], ["Si", 0.875, 0.875, 0.2993], ["Si", 0.0, 0.0, 0.2566], ["Si", 0.25, 0.25, 0.2566], ["Si", 0.0, 0.5, 0.2566], ["Si", 0.25, 0.75, 0.2566], ["Si", 0.5, 0.0, 0.2566], ["Si", 0.75, 0.25, 0.2566], ["Si", 0.5, 0.5, 0.2566], ["Si", 0.75, 0.75, 0.2566], ["Si", 0.125, 0.375, 0.2138], ["Si", 0.375, 0.125, 0.2138], ["Si", 0.125, 0.875, 0.2138], ["Si", 0.375, 0.625, 0.2138], ["Si", 0.625, 0.375, 0.2138], ["Si", 0.875, 0.125, 0.2138], ["Si", 0.625, 0.875, 0.2138], ["Si", 0.875, 0.625, 0.2138], ["Si", 0.0, 0.25, 0.1711], ["Si", 0.25, 0.0, 0.1711], ["Si", 0.0, 0.75, 0.1711], ["Si", 0.25, 0.5, 0.1711], ["Si", 0.5, 0.25, 0.1711], ["Si", 0.75, 0.0, 0.1711], ["Si", 0.5, 0.75, 0.1711], ["Si", 0.75, 0.5, 0.1711], ["Si", 0.125, 0.125, 0.1283], ["Si", 0.375, 0.375, 0.1283], ["Si", 0.125, 0.625, 0.1283], ["Si", 0.375, 0.875, 0.1283], ["Si", 0.625, 0.125, 0.1283], ["Si", 0.875, 0.375, 0.1283], ["Si", 0.625, 0.625, 0.1283], ["Si", 0.875, 0.875, 0.1283], ["Si", 0.0055, 0.9978, 0.0864], ["Si", 0.2495, 0.2491, 0.085], ["Si", 0.002, 0.5019, 0.0855], ["Si", 0.25, 0.7491, 0.0828], ["Si", 0.4993, 0.0048, 0.0843], ["Si", 0.7484, 0.2477, 0.087], ["Si", 0.4998, 0.5046, 0.0846], ["Si", 0.7457, 0.754, 0.0834], ["Si", 0.1304, 0.3794, 0.0425], ["Si", 0.3727, 0.1273, 0.0405], ["Si", 0.1233, 0.877, 0.0404], ["Si", 0.3823, 0.6302, 0.0376], ["Si", 0.6265, 0.374, 0.0451], ["Si", 0.8841, 0.1303, 0.0468], ["Si", 0.6305, 0.8937, 0.0389], ["Si", 0.8747, 0.6242, 0.0434], ["Si", 0.9819, 0.2742, 0.0033], ["Si", 0.2627, 0.9881, 0.9962], ["Si", 0.9727, 0.7692, 0.0002], ["Si", 0.2756, 0.4765, 0.9985], ["Si", 0.4852, 0.2742, 0.0009], ["Si", 0.7969, 0.9925, 0.9994], ["Si", 0.4833, 0.7913, 0.9974], ["Si", 0.7701, 0.4757, 0.003], ["Si", 0.9358, 0.5956, 0.5969], ["O", 0.2097, 0.5174, 0.9545], ["N", 0.801, 0.9564, 0.6074], ["Be", 0.719, 0.4459, 0.8124], ["Si", 0.7238, 0.3126, 0.5594], ["Si", 0.5331, 0.1581, 0.9135], ["O", 0.3911, 0.9662, 0.645], ["Be", 0.0507, 0.2415, 0.8754], ["O", 0.6411, 0.1227, 0.445], ["O", 0.9844, 0.6752, 0.7808], ["O", 0.8481, 0.379, 0.5434], ["Si", 0.7112, 0.6204, 0.6864], ["O", 0.2915, 0.4511, 0.8798], ["Be", 0.4152, 0.8844, 0.6016], ["O", 0.5162, 0.7706, 0.5239], ["O", 0.775, 0.7556, 0.681], ["O", 0.0729, 0.8816, 0.7455], ["O", 0.5579, 0.5571, 0.5648], ["Be", 0.7097, 0.0244, 0.868], ["Si", 0.0606, 0.732, 0.7402], ["O", 0.2763, 0.7625, 0.466], ["N", 0.9705, 0.4771, 0.4754], ["O", 0.1584, 0.3114, 0.5967], ["Be", 0.9102, 0.4298, 0.6703], ["Be", 0.662, 0.5036, 0.9189], ["O", 0.3448, 0.8379, 0.716], ["O", 0.5094, 0.8096, 0.8741], ["Be", 0.0761, 0.0027, 0.775], ["N", 0.8606, 0.8598, 0.9807], ["O", 0.1312, 0.6061, 0.4286], ["Si", 0.8837, 0.6322, 0.8128], ["Si", 0.4738, 0.1037, 0.6464], ["O", 0.8125, 0.0588, 0.9513], ["Be", 0.1209, 0.4405, 0.6167], ["O", 0.2953, 0.2859, 0.8206], ["O", 0.9986, 0.6919, 0.6978], ["N", 0.944, 0.842, 0.8913], ["O", 0.7155, 0.9032, 0.8989], ["Si", 0.5079, 0.916, 0.5234], ["O", 0.706, 0.1069, 0.7628], ["O", 0.0015, 0.0915, 0.7366], ["O", 0.8334, 0.2686, 0.4691], ["Be", 0.0031, 0.5899, 0.5052], ["Be", 0.7469, 0.8675, 0.713], ["N", 0.4532, 0.4743, 0.485], ["O", 0.6271, 0.6169, 0.4461], ["O", 0.9604, 0.3074, 0.6883], ["O", 0.3675, 0.8815, 0.9884], ["Si", 0.3306, 0.6861, 0.7227], ["Be", 0.2329, 0.9809, 0.8181], ["Be", 0.1339, 0.1308, 0.9278], ["Si", 0.1887, 0.7947, 0.5052], ["O", 0.8912, 0.8499, 0.5397], ["O", 0.9567, 0.9184, 0.6711], ["Si", 0.4895, 0.691, 0.9061], ["Be", 0.8256, 0.9748, 0.6557], ["O", 0.1284, 0.2934, 0.7502], ["O", 0.1262, 0.1196, 0.4425], ["Si", 0.9788, 0.9754, 0.861], ["O", 0.8766, 0.3749, 0.989], ["O", 0.8972, 0.5941, 0.9021], ["O", 0.3952, 0.9527, 0.5585], ["O", 0.3694, 0.3286, 0.5506], ["O", 0.9417, 0.7417, 0.6164], ["O", 0.8891, 0.2856, 0.7669], ["Si", 0.1781, 0.2353, 0.7946], ["Si", 0.8814, 0.4585, 0.8813], ["O", 0.214, 0.0426, 0.9531], ["Be", 0.5488, 0.4595, 0.5241], ["O", 0.5557, 0.2252, 0.9584], ["O", 0.0249, 0.1975, 0.9619], ["O", 0.7933, 0.7218, 0.8346], ["O", 0.3795, 0.205, 0.6255], ["Si", 0.3062, 0.3037, 0.8723], ["O", 0.276, 0.2957, 0.4728], ["O", 0.3609, 0.6395, 0.6741], ["Si", 0.4918, 0.8696, 0.8266], ["O", 0.1232, 0.6386, 0.8867], ["O", 0.7539, 0.8694, 0.7603], ["Si", 0.9211, 0.8338, 0.491], ["Be", 0.6472, 0.0831, 0.7132], ["O", 0.5342, 0.7651, 0.7941], ["Be", 0.9217, 0.7687, 0.6678], ["O", 0.3569, 0.9227, 0.8225], ["Si", 0.2958, 0.2499, 0.5859], ["O", 0.2265, 0.1369, 0.5606], ["O", 0.6625, 0.1605, 0.8841], ["O", 0.3458, 0.6683, 0.9111], ["O", 0.4374, 0.247, 0.8875], ["Be", 0.5038, 0.6936, 0.5619], ["O", 0.622, 0.65, 0.7251], ["O", 0.0389, 0.7087, 0.9585], ["O", 0.6334, 0.9763, 0.5411], ["N", 0.006, 0.0969, 0.8924], ["O", 0.8082, 0.762, 0.4699], ["Si", 0.1794, 0.5836, 0.5602], ["O", 0.7064, 0.3045, 0.817], ["O", 0.0867, 0.9488, 0.8252], ["Be", 0.9501, 0.3506, 0.806], ["Si", 0.6945, 0.04, 0.5822], ["O", 0.183, 0.9369, 0.5143], ["O", 0.5042, 0.0167, 0.9187], ["O", 0.1938, 0.2323, 0.8947], ["O", 0.7521, 0.1708, 0.5685], ["Si", 0.5538, 0.6352, 0.7704], ["O", 0.6055, 0.5916, 0.6461], ["O", 0.4136, 0.608, 0.7548], ["O", 0.0333, 0.257, 0.5188], ["Be", 0.042, 0.9783, 0.707], ["O", 0.2331, 0.7188, 0.5461], ["Be", 0.8374, 0.9073, 0.9317], ["O", 0.6189, 0.343, 0.5267], ["Si", 0.2399, 0.5646, 0.9075], ["O", 0.1944, 0.6657, 0.7408], ["Be", 0.9301, 0.1246, 0.9346], ["O", 0.0539, 0.944, 0.5956], ["O", 0.5675, 0.5752, 0.8948], ["O", 0.7983, 0.5052, 0.6859], ["N", 0.2168, 0.5516, 0.6101], ["O", 0.6062, 0.9723, 0.8236], ["O", 0.2011, 0.0887, 0.7859], ["N", 0.8326, 0.9909, 0.8349], ["O", 0.4748, 0.9744, 0.478], ["O", 0.7389, 0.4073, 0.89], ["O", 0.5395, 0.7729, 0.9474], ["O", 0.7305, 0.9922, 0.6906], ["Be", 0.1056, 0.2252, 0.556], ["Si", 0.6602, 0.5254, 0.6012], ["Si", 0.2814, 0.9031, 0.6752], ["Be", 0.8086, 0.8364, 0.8638], ["O", 0.463, 0.7512, 0.6062], ["Si", 0.3302, 0.3983, 0.5051], ["O", 0.1688, 0.9993, 0.6787], ["O", 0.2253, 0.4925, 0.5217], ["O", 0.9761, 0.3558, 0.892], ["Si", 0.9265, 0.3449, 0.5008], ["Be", 0.2462, 0.6616, 0.6399], ["O", 0.9809, 0.4847, 0.6302], ["Si", 0.7349, 0.9799, 0.7924], ["Be", 0.4723, 0.6607, 0.6434], ["Si", 0.0029, 0.703, 0.9093], ["O", 0.9528, 0.9583, 0.4666], ["O", 0.2103, 0.8029, 0.6454], ["Si", 0.9229, 0.8802, 0.588], ["O", 0.0445, 0.741, 0.4911], ["O", 0.5257, 0.1269, 0.6926], ["N", 0.0226, 0.5847, 0.5544], ["Si", 0.9954, 0.2425, 0.7312], ["N", 0.8774, 0.4813, 0.8245], ["O", 0.6286, 0.5354, 0.7959], ["O", 0.3819, 0.3757, 0.9852], ["O", 0.696, 0.5263, 0.9634], ["Be", 0.0879, 0.9217, 0.6411], ["Be", 0.5738, 0.8964, 0.914], ["O", 0.7869, 0.5931, 0.5912], ["Be", 0.7612, 0.2294, 0.7806], ["O", 0.5782, 0.069, 0.6133], ["Be", 0.2609, 0.0076, 0.5442], ["Be", 0.6988, 0.2854, 0.8646], ["O", 0.0569, 0.269, 0.8242], ["O", 0.6831, 0.38, 0.6047]]}, "structure_after_r2scan": {"lattice_angstrom": [[10.88, 0.0, 0.0], [0.0, 10.88, 0.0], [0.0, 0.0, 31.802]], "sites_fractional": [["Si", 0.0256, 0.0238, 0.4249], ["Si", 0.2273, 0.2317, 0.4286], ["Si", 0.0178, 0.5116, 0.4241], ["Si", 0.2315, 0.7178, 0.4186], ["Si", 0.5331, 0.0283, 0.4313], ["Si", 0.7465, 0.2278, 0.4288], ["Si", 0.5173, 0.5201, 0.4358], ["Si", 0.7326, 0.7174, 0.4274], ["Si", 0.1236, 0.3675, 0.3838], ["Si", 0.3804, 0.1268, 0.3892], ["Si", 0.1266, 0.8746, 0.3835], ["Si", 0.3861, 0.6159, 0.3845], ["Si", 0.6264, 0.375, 0.3913], ["Si", 0.878, 0.1227, 0.3833], ["Si", 0.6274, 0.8734, 0.3891], ["Si", 0.8738, 0.6193, 0.3832], ["Si", 0.9985, 0.2488, 0.3406], ["Si", 0.2555, 0.0024, 0.3431], ["Si", 0.997, 0.751, 0.3416], ["Si", 0.2516, 0.4964, 0.3422], ["Si", 0.5019, 0.2534, 0.3446], ["Si", 0.7498, 0.9957, 0.3427], ["Si", 0.5024, 0.7521, 0.343], ["Si", 0.7457, 0.4943, 0.3428], ["Si", 0.125, 0.125, 0.2993], ["Si", 0.375, 0.375, 0.2993], ["Si", 0.125, 0.625, 0.2993], ["Si", 0.375, 0.875, 0.2993], ["Si", 0.625, 0.125, 0.2993], ["Si", 0.875, 0.375, 0.2993], ["Si", 0.625, 0.625, 0.2993], ["Si", 0.875, 0.875, 0.2993], ["Si", 0.0, 0.0, 0.2566], ["Si", 0.25, 0.25, 0.2566], ["Si", 0.0, 0.5, 0.2566], ["Si", 0.25, 0.75, 0.2566], ["Si", 0.5, 0.0, 0.2566], ["Si", 0.75, 0.25, 0.2566], ["Si", 0.5, 0.5, 0.2566], ["Si", 0.75, 0.75, 0.2566], ["Si", 0.125, 0.375, 0.2138], ["Si", 0.375, 0.125, 0.2138], ["Si", 0.125, 0.875, 0.2138], ["Si", 0.375, 0.625, 0.2138], ["Si", 0.625, 0.375, 0.2138], ["Si", 0.875, 0.125, 0.2138], ["Si", 0.625, 0.875, 0.2138], ["Si", 0.875, 0.625, 0.2138], ["Si", 0.0, 0.25, 0.1711], ["Si", 0.25, 0.0, 0.1711], ["Si", 0.0, 0.75, 0.1711], ["Si", 0.25, 0.5, 0.1711], ["Si", 0.5, 0.25, 0.1711], ["Si", 0.75, 0.0, 0.1711], ["Si", 0.5, 0.75, 0.1711], ["Si", 0.75, 0.5, 0.1711], ["Si", 0.125, 0.125, 0.1283], ["Si", 0.375, 0.375, 0.1283], ["Si", 0.125, 0.625, 0.1283], ["Si", 0.375, 0.875, 0.1283], ["Si", 0.625, 0.125, 0.1283], ["Si", 0.875, 0.375, 0.1283], ["Si", 0.625, 0.625, 0.1283], ["Si", 0.875, 0.875, 0.1283], ["Si", 0.0035, 0.9988, 0.0863], ["Si", 0.2485, 0.2498, 0.0853], ["Si", 0.9997, 0.5026, 0.0856], ["Si", 0.2479, 0.7506, 0.083], ["Si", 0.4979, 0.0048, 0.0845], ["Si", 0.7463, 0.249, 0.0871], ["Si", 0.4987, 0.5043, 0.0846], ["Si", 0.7452, 0.7542, 0.0835], ["Si", 0.1264, 0.3779, 0.0427], ["Si", 0.3695, 0.126, 0.0408], ["Si", 0.1191, 0.8762, 0.04], ["Si", 0.378, 0.6293, 0.0379], ["Si", 0.6229, 0.3726, 0.0444], ["Si", 0.8791, 0.1293, 0.0468], ["Si", 0.6263, 0.8918, 0.0386], ["Si", 0.8708, 0.6229, 0.0428], ["Si", 0.9766, 0.2733, 0.0039], ["Si", 0.2578, 0.9891, 0.9968], ["Si", 0.9678, 0.7682, 0.0005], ["Si", 0.2712, 0.4756, 0.9993], ["Si", 0.4791, 0.273, 0.0013], ["Si", 0.7902, 0.9917, 0.9997], ["Si", 0.475, 0.7914, 0.9982], ["Si", 0.7659, 0.4744, 0.0026], ["Si", 0.9373, 0.6017, 0.5955], ["O", 0.2027, 0.5159, 0.9552], ["N", 0.803, 0.9612, 0.6066], ["Be", 0.7126, 0.4452, 0.8136], ["Si", 0.7249, 0.3176, 0.5587], ["Si", 0.5219, 0.1567, 0.9132], ["O", 0.3903, 0.9714, 0.6433], ["Be", 0.0384, 0.2402, 0.8759], ["O", 0.6423, 0.1263, 0.4443], ["O", 0.985, 0.6754, 0.7804], ["O", 0.847, 0.386, 0.5421], ["Si", 0.7119, 0.6247, 0.6858], ["O", 0.2819, 0.453, 0.8801], ["Be", 0.4133, 0.8884, 0.5994], ["O", 0.5199, 0.7768, 0.523], ["O", 0.7753, 0.7604, 0.6803], ["O", 0.0705, 0.884, 0.7452], ["O", 0.5586, 0.5622, 0.564], ["Be", 0.7017, 0.0243, 0.8695], ["Si", 0.0603, 0.734, 0.7398], ["O", 0.2784, 0.7674, 0.4647], ["N", 0.9687, 0.4826, 0.4743], ["O", 0.1602, 0.3162, 0.5951], ["Be", 0.9116, 0.435, 0.6689], ["Be", 0.6495, 0.5021, 0.9188], ["O", 0.3483, 0.8402, 0.7143], ["O", 0.5011, 0.8052, 0.8736], ["Be", 0.0696, 0.0043, 0.7752], ["N", 0.8576, 0.8612, 0.9808], ["O", 0.1328, 0.6092, 0.4295], ["Si", 0.881, 0.6333, 0.8117], ["Si", 0.4747, 0.1081, 0.6444], ["O", 0.803, 0.0566, 0.9505], ["Be", 0.122, 0.4461, 0.6145], ["O", 0.2837, 0.2887, 0.8215], ["O", 0.9979, 0.6955, 0.6972], ["N", 0.934, 0.8414, 0.8908], ["O", 0.7062, 0.9008, 0.8987], ["Si", 0.5109, 0.9222, 0.5218], ["O", 0.6989, 0.1066, 0.7626], ["O", 0.9991, 0.094, 0.7355], ["O", 0.8308, 0.2728, 0.4686], ["Be", 0.0038, 0.5954, 0.5036], ["Be", 0.7457, 0.871, 0.7127], ["N", 0.4547, 0.4801, 0.4836], ["O", 0.6293, 0.6208, 0.4456], ["O", 0.9605, 0.3125, 0.6877], ["O", 0.361, 0.8818, 0.9869], ["Si", 0.3311, 0.6881, 0.7208], ["Be", 0.2235, 0.9789, 0.8186], ["Be", 0.1251, 0.1333, 0.9297], ["Si", 0.1904, 0.8018, 0.5034], ["O", 0.8935, 0.8554, 0.5386], ["O", 0.9579, 0.9221, 0.6703], ["Si", 0.4764, 0.6902, 0.9069], ["Be", 0.8261, 0.9783, 0.6552], ["O", 0.1231, 0.2955, 0.751], ["O", 0.1265, 0.1251, 0.4414], ["Si", 0.9686, 0.9757, 0.8614], ["O", 0.8725, 0.3734, 0.9884], ["O", 0.8857, 0.5954, 0.9005], ["O", 0.3973, 0.9589, 0.5569], ["O", 0.3698, 0.3381, 0.5488], ["O", 0.9428, 0.7473, 0.6156], ["O", 0.8829, 0.2856, 0.7657], ["Si", 0.1686, 0.2353, 0.7956], ["Si", 0.8691, 0.4599, 0.8804], ["O", 0.2092, 0.046, 0.9536], ["Be", 0.5468, 0.461, 0.5233], ["O", 0.5464, 0.2234, 0.9578], ["O", 0.0166, 0.1968, 0.9616], ["O", 0.7896, 0.7244, 0.8322], ["O", 0.3826, 0.2105, 0.6232], ["Si", 0.2947, 0.3055, 0.8733], ["O", 0.2739, 0.3024, 0.4716], ["O", 0.3606, 0.6431, 0.672], ["Si", 0.4823, 0.8657, 0.8264], ["O", 0.1119, 0.6352, 0.8864], ["O", 0.7452, 0.8705, 0.7599], ["Si", 0.9224, 0.8399, 0.4896], ["Be", 0.645, 0.0847, 0.7125], ["O", 0.525, 0.7613, 0.7937], ["Be", 0.9222, 0.7729, 0.667], ["O", 0.3467, 0.9176, 0.8218], ["Si", 0.2981, 0.2568, 0.5836], ["O", 0.2303, 0.1438, 0.5579], ["O", 0.6512, 0.1606, 0.8834], ["O", 0.3319, 0.6724, 0.911], ["O", 0.4254, 0.2454, 0.8873], ["Be", 0.5039, 0.6978, 0.5602], ["O", 0.626, 0.6515, 0.7256], ["O", 0.0298, 0.7064, 0.9579], ["O", 0.6365, 0.983, 0.5397], ["N", 0.9966, 0.0962, 0.8925], ["O", 0.8099, 0.7663, 0.4691], ["Si", 0.1805, 0.5912, 0.5585], ["O", 0.7053, 0.3022, 0.8166], ["O", 0.0755, 0.9496, 0.8249], ["Be", 0.9399, 0.3498, 0.806], ["Si", 0.697, 0.0447, 0.5811], ["O", 0.1854, 0.9441, 0.5123], ["O", 0.4948, 0.0145, 0.9166], ["O", 0.1809, 0.2356, 0.8953], ["O", 0.7544, 0.1766, 0.569], ["Si", 0.551, 0.6332, 0.7696], ["O", 0.6068, 0.5982, 0.6452], ["O", 0.4137, 0.6051, 0.7515], ["O", 0.0313, 0.2625, 0.5178], ["Be", 0.0425, 0.9807, 0.7066], ["O", 0.2335, 0.7272, 0.5449], ["Be", 0.8295, 0.9065, 0.9322], ["O", 0.6167, 0.3444, 0.527], ["Si", 0.2291, 0.5653, 0.9084], ["O", 0.1953, 0.6706, 0.7396], ["Be", 0.9201, 0.1243, 0.935], ["O", 0.0553, 0.9499, 0.5952], ["O", 0.5493, 0.5703, 0.8964], ["O", 0.8001, 0.5102, 0.6848], ["N", 0.2172, 0.5577, 0.6083], ["O", 0.5947, 0.9695, 0.8224], ["O", 0.1932, 0.0891, 0.7869], ["N", 0.8216, 0.9911, 0.8352], ["O", 0.4762, 0.9808, 0.4769], ["O", 0.7243, 0.4117, 0.8868], ["O", 0.5304, 0.7717, 0.9474], ["O", 0.7315, 0.9958, 0.6902], ["Be", 0.1081, 0.2308, 0.5535], ["Si", 0.6617, 0.5317, 0.6], ["Si", 0.283, 0.9074, 0.6743], ["Be", 0.7994, 0.8355, 0.8635], ["O", 0.4594, 0.755, 0.6045], ["Si", 0.3299, 0.4065, 0.5028], ["O", 0.1697, 0.0023, 0.6789], ["O", 0.2251, 0.5009, 0.5199], ["O", 0.9593, 0.3532, 0.8908], ["Si", 0.925, 0.3505, 0.4992], ["Be", 0.247, 0.6676, 0.6378], ["O", 0.9818, 0.4905, 0.6289], ["Si", 0.7246, 0.9793, 0.7927], ["Be", 0.4721, 0.6646, 0.6415], ["Si", 0.9929, 0.7025, 0.9092], ["O", 0.9531, 0.9654, 0.466], ["O", 0.2108, 0.8085, 0.6443], ["Si", 0.9249, 0.8859, 0.5866], ["O", 0.0463, 0.748, 0.4899], ["O", 0.5259, 0.1307, 0.6908], ["N", 0.0234, 0.5912, 0.5531], ["Si", 0.9918, 0.2455, 0.7306], ["N", 0.8709, 0.4825, 0.8235], ["O", 0.6206, 0.5315, 0.7958], ["O", 0.377, 0.3751, 0.9849], ["O", 0.6947, 0.5234, 0.9618], ["Be", 0.089, 0.9256, 0.6403], ["Be", 0.5649, 0.894, 0.914], ["O", 0.788, 0.6004, 0.5904], ["Be", 0.7556, 0.2282, 0.7797], ["O", 0.5801, 0.0713, 0.6122], ["Be", 0.2657, 0.0154, 0.541], ["Be", 0.6886, 0.2846, 0.864], ["O", 0.0448, 0.2655, 0.8242], ["O", 0.6857, 0.3868, 0.6042]]}, "definitions": "The barrier for holes is the channel's valence edge less the insulator's, and that for electrons is the insulator's conduction edge less the channel's. By our own rule, the glass's valence edge passes over one filled level for every 20 anions, which in oxides usually puts it 0.2 to 0.7 eV under the highest, and with nitrogen can put it further. Its conduction edge passes over up to as many empty levels that are spread over fewer than ten atoms.", "run_times": ["r²SCAN and HSE06 on the channel's crystal in our DFT code (8 atoms): 26 s on 16 vCPUs (Intel Xeon).", "melt, quench and vibrations of the glass with PET-MAD, 6 runs (131 atoms): 1,897 to 3,023 s each on 4 vCPUs (AMD EPYC, Intel Xeon).", "r²SCAN relaxation of the glass in our DFT code, 6 runs (131 atoms): 101 to 487 s each on 16 vCPUs (AMD EPYC, Intel Xeon).", "levels of the glass in our DFT code, once with HSE06 and twice with dielectric-dependent PBE0, 6 runs (131 atoms): 268 to 465 s each on 16 vCPUs (AMD EPYC, Intel Xeon).", "melt and quench of the insulator on the channel with PET-MAD, 10 runs (249 atoms): 627 to 3,431 s each on 16 vCPUs (AMD EPYC, Intel Xeon).", "r²SCAN relaxation of the stack in our DFT code, 10 runs (249 atoms): 78 to 271 s each on 16 vCPUs (AMD EPYC, Intel Xeon)."]}